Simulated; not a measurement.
{"defect": "a dangling bond on Si, backed by two Si and one O", "passivant": "H", "place": "0.5 Å into the Si from interface 4, the lower (001) face of Si under SiO₂", "stack": "Hf₀.₅Zr₀.₅O₂/SiO₂ on Si(001)", "series": ["one dangling bond's passivants (at H114, a dangling bond on Si, backed by two Si and one O) in a stack of Hf₀.₅Zr₀.₅O₂/SiO₂ on Si(001), by the passivant", "H on the dangling bonds in a stack of Hf₀.₅Zr₀.₅O₂/SiO₂ on Si(001)", "H, at the dangling bond that H114 leaves in a stack of HfO₂/SiO₂ on Si(001), and in stacks of the same bonding, by the high-κ layer's share of Zr"], "model": "The clean cell has 289 atoms and is 10.9 × 10.9 Å in the plane. It repeats 16 Å of Si, 6 Å of amorphous SiO₂, 10 Å of amorphous Hf₀.₅Zr₀.₅O₂ and 6 Å of amorphous SiO₂, with no vacuum. The cell is a periodic stack of 16 Å of Si(001), at its own r²SCAN lattice in the plane, and 10 Å of amorphous Hf₀.₅Zr₀.₅O₂, of about 7.5 g/cm³, with 6 Å of amorphous SiO₂ between them on each side. The channel's two faces have 24 Si–O and 4 Si–H bonds, and 2 Si–Si between their own atoms. The film has just enough oxygen to close every shell. The learned potentials NEP89 and PET-MAD melted the film and cooled it over about 160 ps, with restraints that kept the faces' chosen bonds, the layers and a small dipole, and kept it from crystallising. It was chosen from several such quenches for a clean gap and a weak field in the channel, in r²SCAN, as HfO₂/SiO₂ on Si(001), whose elements were then changed. r²SCAN made and undid 12 defects in it, to let it settle, and relaxed its atoms and its period. A real interface has many local structures, and this is only one model.", "method": "Plane-wave PAW DFT in our DFT code, with waves that fade out about a cutoff of 510 eV and end at 561, the one k-point (¼, ¼, ¼) and 0.01 eV of Gaussian smearing. The meta-GGA r²SCAN and the screened hybrid HSE06 each relaxed all the atoms, at a fixed lattice. The learned potential PET-MAD, which knows no charge, relaxed 10 starts of the bare defect and 12 with the passivant, and proposed their forms. Rough neutral single points, and then the relaxed states' orbitals, suggested which charges could be stable with the Fermi level between about -1.6 and 2.7 eV on HSE06's scale below. No charge past ±4 was tried, nor past ±2 in a cell that differs from the clean one only by an O atom or an added H. r²SCAN relaxed the likeliest forms, and any that were built by rule, with the charge +1, 0 or −1 when bare and 0 with the passivant. In each charge that the passivated one held, it also relaxed any new form among the lowest two that another learned potential found from those forms and 32 or more distortions. HSE06 relaxed the lowest of them, and further starts. Each charge's lowest state was then solved again with a free spin and a search for lower electronic states. A charge counts only if it stays at the defect, and its periodic images are removed by this study's own solution of Komsa and Pasquarello's model for layered dielectrics. The single points are only of the charges that HSE06 holds. So small a cell can't show a shallow level. A layer's band edges are calculated apart, in the same functional on a k-mesh, and lined up by the potential at its inner atoms. They are the bulk material's, and lack a thin layer's confinement, though a monolayer's are those of the lone sheet. A crystal's have r²SCAN's shift from spin–orbit coupling, which nothing else has, and a glass's lie in the tails of its bands. No energy has vibrations or temperature.", "known_errors": "Against 10 measured activation energies of H₂'s reaction with dangling bonds and of the H's loss, with zero-point terms, HSE06 was 0.35 eV off on average (16% of their size). That missed our marks, but beat predicting no change between like cases. The others' mean misses were: HISS 0.36 eV (17%), r²SCAN 0.39 eV (18%). At the Si and Ge of a channel, its barriers counted from H₂ in the gas were on average 0.33 eV too low (21%), and its energies to free an H atom 0.48 eV too high (18%). Some of the measured barriers count from H₂ dissolved in the oxide, which could move that first error by 0.1 eV (6%) either way. Those are all in Si, SiGe, SiC or SiO₂, and no other material's, passivant's or step's energy was checked. r²SCAN's anharmonic X–H stretches were on average 2.6% from 12 measured ones, some of them on free surfaces. That failed our check, as it did no better between like cases than predicting no change. Against 10 measured levels of dangling bonds at Si and SiC under SiO₂, HSE06 was 0.58 eV off on average (28% of the gap). That failed our check, as it did no better between like cases than predicting no change. On Si its +1/0 levels were on average 0.31 eV too low (28%), and its 0/−1 levels 0.13 eV too high (12%). On SiC those of a C adatom over a second-layer C, which may not be the measured centre, were 2.01 eV too high (62%). Against 46 measured levels of main-group defects in bulk crystals, placed in the middle of such stacks' channels, HSE06 gave a value for 43, and was 0.13 eV off on average (7% of the gap). That missed our marks, but beat predicting no change between like cases. Against 24 measured levels of transition metals placed likewise, HSE06 was 0.18 eV off on average (13% of the gap). That passed our check. Against 9 measured levels in insulators, which are less surely assigned, HSE06 gave a value for 7, and was 0.54 eV off on average (8% of the insulator's calculated gap), mostly too low. That missed our marks, but beat predicting no change between like cases. Against 36 measured valence offsets at insulators, HSE06 was 0.73 eV off on average (36% of their size), mostly too low. That missed our marks, but beat predicting no change between like cases. HSE06's isotropic hyperfine couplings were a median of 22% from 9 measured ones. That missed our marks, but beat predicting no change between like cases. This stack's HSE06 barrier for holes from Si into amorphous SiO₂, as a mean over its interfaces, is 0.60 eV (13%) under the median of 4 laboratories' measurements. This stack's HSE06 barrier for electrons from the valence edge of Si into amorphous SiO₂, as a mean over its interfaces, is 0.63 eV (15%) under the median of 2 laboratories' measurements. A 4×4 k-mesh moved r²SCAN's formation energies of seven defects by up to 0.03 eV (about 1%) in a stack on Si that is 12 Å wide, and a Si vacancy's by 0.18 eV (about 5%) in one of 11 Å. The search for forms had one round unless the method says two, and it can miss a lower one, above all in a glass. After one round, a harder search put some charge over 0.1 eV lower in r²SCAN in 18 of 70 random defects, by 0.55 eV on average (19% of those formation energies) and up to 1.3. After two, a third round did so in 8 of 50 others, by 0.47 eV on average (23% of those formation energies) and up to 1.0. A state with fewer than two unpaired electrons had our DFT code's light search for lower electronic states, and its standard one lowered none of 180 such states. In 139 defects, VASP's r²SCAN levels on the same structures differed by 0.02 eV on average (0.8% of the first layer's HSE06 gap). In 73 cases drawn at random, a wider search from another seed found a passivated form over 0.1 eV lower in r²SCAN for 21, by up to 3.44 eV (74% of its binding energy). In 69 cases, VASP's r²SCAN binding energy on the same structures differed by 0.03 eV on average (0.5%).", "notes": ["The passivated site is the clean stack's own, which was built round this H.", "In each charge the search preferred forms in which the passivant stays as a cap on that atom. One with other bonds can be lower.", "The lone interstitial: In HSE06's charge +1 it brings the new bonds Si33–H290 and Si41–H290. In HSE06's charge −1 it brings the new bond Si57–H290.", "With the passivant: No other charge was run, as no form had an orbital at the defect that could take one in that range. This cell can't show a shallow level.", "With the passivant: The defect may have further levels in its own layer's wider gap, since a charge whose orbital lies in the bands of Si can't be kept on it here."], "conventions": "Edges, levels and orbitals count from each functional's own valence edge of Si, where that layer comes nearest to the bare defect, though a lone interstitial inside that layer counts from the edge at its own place. A built-in field makes that edge vary with depth, which moves any energy that changes the charge. A binding energy is what it takes to remove the passivant, and a reaction energy is negative where passivation gives energy off. An energy at an edge or at mid-gap has the Fermi level there in Si, and each defect in its lowest held charge. Atoms keep their numbers in the clean stack, added ones follow those, and z runs across the layers. Each near atom is at its periodic image nearest the defect, so a bond may cross the cell's edge. An IAO charge is an atom's charge in our DFT code's intrinsic atomic orbitals.", "band_edges_eV": {"HSE06": {"Si": {"valence": 0.0, "conduction": 1.13}, "amorphous Hf₀.₅Zr₀.₅O₂": {"valence": -3.29, "conduction": 2.02}, "amorphous SiO₂": {"valence": -3.77, "conduction": 3.7}}, "HISS": {"Si": {"valence": 0.0, "conduction": 1.41}, "amorphous Hf₀.₅Zr₀.₅O₂": {"valence": -3.7, "conduction": 2.41}, "amorphous SiO₂": {"valence": -4.29, "conduction": 4.25}}, "TASK": {"Si": {"valence": 0.0, "conduction": 1.0}, "amorphous Hf₀.₅Zr₀.₅O₂": {"valence": -3.05, "conduction": 1.95}, "amorphous SiO₂": {"valence": -3.57, "conduction": 4.93}}, "r²SCAN": {"Si": {"valence": 0.0, "conduction": 0.76}, "amorphous Hf₀.₅Zr₀.₅O₂": {"valence": -2.8, "conduction": 1.42}, "amorphous SiO₂": {"valence": -3.19, "conduction": 3.18}}, "G₀W₀ from HSE06, in the bulk crystal, on HSE06's scale, with no like correction to the defect's levels": {"known_error": "G₀W₀'s edges aren't shown to be better than the hybrids'. It has no vertex terms or vibrations, its gap of Si is 1.41 eV, or 26% over the 1.12 measured at room temperature, and a start from r²SCAN made seven crystals' gaps 6 to 15% narrower.", "Si": {"valence": -0.55, "conduction": 0.86}}}, "binding_energy_eV": {"against a free H atom": {"with both in charge 0": {"HSE06": 3.64, "HISS": 3.7, "r²SCAN": 3.65}, "at the valence edge": {"HSE06": 3.39, "HISS": 3.34, "r²SCAN": 3.65}, "at mid-gap": {"HSE06": 3.64, "HISS": 3.7, "r²SCAN": 3.65}, "at the conduction edge": {"HSE06": 3.61, "HISS": 3.7, "r²SCAN": 3.65}}, "against interstitial H, as found at one place 6.5 Å into the Si": {"at the valence edge, where HSE06 gives that the charge +1": {"HSE06": 1.95, "r²SCAN": 2.34}, "at mid-gap, where HSE06 gives that the charge +1": {"HSE06": 2.76, "r²SCAN": 2.72}, "at the conduction edge, where HSE06 gives that the charge −1": {"HSE06": 2.57, "r²SCAN": 2.66}}}, "reaction_energy_at_mid-gap_eV": {"exchanging atoms with H₂ molecules": {"HSE06": -1.37, "HISS": -1.44, "r²SCAN": -1.32}}, "effect on the gap of Si": {"bare, it has a deep level in the gap; with the passivant, it is neutral across the gap": ["HSE06", "HISS"], "bare, it is neutral across the gap; with the passivant, it is neutral across the gap": ["r²SCAN"]}, "lowest_held_charges_as_the_Fermi_level_rises_through_that_gap": {"bare": {"HSE06": ["+1", "0", "−1"], "HISS": ["+1", "0"], "TASK": ["0", "−1"], "r²SCAN": ["0"]}, "passivated": {"HSE06": ["0"], "HISS": ["0"], "r²SCAN": ["0"]}}, "charge_transition_levels_eV": {"bare": {"+1/0": {"HSE06": 0.25, "HISS": 0.36, "TASK": -0.18, "r²SCAN": -0.02}, "0/−1": {"HSE06": 1.1, "HISS": 1.45, "TASK": 0.82, "r²SCAN": 0.85}}, "passivated": "No deep level was found."}, "agreement_of_the_functionals": {"spread_of_the_binding_energy_at_mid-gap": "0.06 eV, or 2% of HSE06's binding energy", "all_give_the_reaction_with_the_elements_one_sign": true, "all_give_one_effect_on_the_gap": false}, "bare_at_mid-gap_in_HSE06": [{"charge": "0", "net_spin_moment_mu_B": 1, "atoms": [{"atom": "Si4", "bonds_angstrom": {"O110": 1.639, "Si10": 2.335, "Si15": 2.343}, "bond_angles_degrees": [103.4, 103.6, 115.5], "iao_charge": 0.53, "iao_charge_in_the_clean_stack": 0.7}], "largest_move_of_a_host_atom_angstrom": {"within 5 Å": 0.03, "beyond": 0.01}, "hirshfeld_spins": {"Si4": 0.59}, "hyperfine_couplings_MHz": [{"atom": "Si4", "isotope": "Si-29", "isotropic": -444.8, "principal_values": [-575.2, -381.0, -378.4]}, {"atom": "Si15", "isotope": "Si-29", "isotropic": -39.5, "principal_values": [-52.3, -34.0, -32.1]}, {"atom": "Si10", "isotope": "Si-29", "isotropic": -35.3, "principal_values": [-51.9, -27.8, -26.2]}, {"atom": "O110", "isotope": "O-17", "isotropic": -28.3, "principal_values": [-45.2, -20.2, -19.4]}], "localised_orbitals": [{"eV": -0.21, "spin": "up", "filling": 1.0, "share_on_the_near_atoms": 0.72, "largest_shares": {"Si4": 0.39, "Si10": 0.07, "Si15": 0.07}}, {"eV": 1.5, "spin": "down", "filling": 0.0, "share_on_the_near_atoms": 0.46, "largest_shares": {"Si4": 0.22, "Si10": 0.05, "Si15": 0.05}}], "included_correction_for_periodic_images_eV": 0.0}], "passivated_in_HSE06": [{"charge": "0", "net_spin_moment_mu_B": 0, "atoms": [{"atom": "Si4", "bonds_angstrom": {"H114": 1.487, "O110": 1.635, "Si10": 2.337, "Si15": 2.347}, "bond_angles_degrees": [104.0, 104.0, 108.7, 111.7, 113.4, 114.1], "iao_charge": 0.7, "iao_charge_in_the_clean_stack": 0.7}, {"atom": "H114", "bonds_angstrom": {"Si4": 1.487}, "iao_charge": -0.11, "iao_charge_in_the_clean_stack": -0.11}], "distances_across_the_defect_angstrom": {"Si4–H114": 1.49}, "largest_move_of_a_host_atom_angstrom": {"within 5 Å": 0.0, "beyond": 0.0}, "included_correction_for_periodic_images_eV": 0.0, "near_atoms_angstrom": {"Si4": [-0.32, -0.29, 0.6], "H114": [0.32, 0.29, -0.6], "O110": [-1.41, -1.41, 0.13], "Si15": [1.2, -1.49, 1.92], "Si10": [-1.6, 1.26, 1.8], "Si3": [-2.42, -2.62, 0.55], "O115": [2.64, 2.37, -0.7], "O152": [0.69, 3.15, -2.25], "Si7": [2.77, -2.71, 0.67], "O155": [-2.09, -1.67, -2.96], "Si18": [-0.16, 2.59, 3.16], "Si1": [-2.83, 2.93, 0.59], "Si23": [2.61, -0.11, 3.22], "O108": [3.89, -1.57, 0.39], "Si185": [2.3, 2.82, -2.2], "Si19": [-2.9, -0.15, 3.18], "Si5": [3.08, 3.01, 0.75], "Si20": [-0.09, -2.88, 3.3], "O199": [2.74, 1.65, -3.22]}}], "hydrogen's_vibrations_in_r²SCAN": {"charge": "0", "stretches_with_only_that_bond's_atoms_moving_per_cm": [{"bond": "Si4–H114", "length_angstrom": 1.488, "with_H": {"harmonic": 2179, "anharmonic_fundamental": 2108}, "with_D": {"harmonic": 1568, "anharmonic_fundamental": 1531}}], "harmonic_modes_of_its_H_with_all_other_atoms_held_per_cm": [647, 737, 2143], "their_zero_point_energy_eV": {"H": 0.219, "D": 0.155}}, "run_times": ["r²SCAN relaxation in our DFT code, 8 runs (288 to 289 atoms): 153 to 776 s each on 16 vCPUs (AMD EPYC, Intel Xeon).", "search of the defect's forms with the learned potential PET-MAD, 4 runs (288 to 290 atoms): 204 to 444 s each on 16 vCPUs (AMD EPYC, Intel Xeon).", "r²SCAN single point with a search for lower states in our DFT code, 4 runs (288 to 289 atoms): 189 to 547 s each on 32 vCPUs (AMD EPYC, Intel Xeon).", "r²SCAN rough single points on the proposed forms in our DFT code, 10 runs (288 to 290 atoms): 40 to 432 s each on 16 vCPUs (AMD EPYC, Intel Xeon, Intel Xeon Platinum 8488C).", "HSE06 relaxation in our DFT code (289 atoms): 484 s on 32 vCPUs (AMD EPYC).", "HSE06 single point with a search for lower states in our DFT code (289 atoms): 1,316 s on 32 vCPUs (AMD EPYC).", "HSE06 relaxation in our DFT code, 3 runs (288 atoms): 20 to 48 s each on one H200.", "HSE06 single point with a search for lower states in our DFT code, 3 runs (288 atoms): 57 to 66 s each on one H200.", "HISS single point with a search for lower states in our DFT code, 3 runs (288 atoms): 82 to 115 s each on one H200.", "HISS single point with a search for lower states in our DFT code (289 atoms): 1,552 s on 32 vCPUs (AMD EPYC).", "TASK single point with a search for lower states in our DFT code, 4 runs (288 to 289 atoms): 173 to 1,034 s each on 32 vCPUs (AMD EPYC, Intel Xeon).", "r²SCAN relaxation in our DFT code, 32 runs (289 to 290 atoms): 11 to 39 s each on one H100.", "relaxations with a learned potential, and not DFT, 7 runs (289 to 290 atoms): 6 to 10 s each on one shared H100.", "r²SCAN single point with a search for lower states in our DFT code, 4 runs (289 to 290 atoms): 19 to 28 s each on one H100.", "HSE06 relaxation in our DFT code, 5 runs (289 to 290 atoms): 23 to 47 s each on one H100.", "HSE06 single point with a search for lower states in our DFT code, 4 runs (289 to 290 atoms): 68 to 85 s each on one H100.", "HISS single point with a search for lower states in our DFT code (289 atoms): 87 s on one H100.", "r²SCAN displacements of hydrogen in our DFT code (289 atoms): 558 s on 16 vCPUs (AMD EPYC)."]}